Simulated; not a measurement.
{"formula": "Mn3Fe2SiC", "space_group": "Cmcm", "property": "relaxed structure and formation energy", "method": {"name": "r²SCAN", "program": "dft", "known_error": "On magnetic metals in our tests, it missed measured formation enthalpies by 0.08 eV per atom and volumes by 2% on average. Its competing phases and elements may have used any of our builds. Put on one zero, their energies agreed within 0.13 meV per atom in nine of ten, but about one magnetic run in fifty ended in another state."}, "notes": ["The hull is built from a list of measured and predicted phases of these elements, in the same method. Most of those were relaxed by a learned potential and then loosely by DFT, which in a few left the potential's cell as it was.", "In our tests the cohesive energies of 22 transition metals missed by 0.4 eV per atom on average, and a compound carries its elements' errors in proportion.", "The states at the Fermi level are averaged over about 0.1 eV.", "A label such as Mn1 counts that element's sites, in the structure's order.", "r²SCAN puts the magnetic metals Cr, Fe and Co too low in energy beside many of their compounds, so one that has been made can seem unstable, most of all where that element is among its competing phases. In our tests, the formation energies of CoSb, Co₂P, Zr₂Co, HfCo₂, FeGe, FeSi and Cr₃Si lay about 0.1 to 0.2 eV per atom above measured ones, but those of Pt's alloys with Cr or Fe (CrPt₃, FePt, FePt₃ and Fe₃Pt) lay about as far below.", "r²SCAN can give a metal moments that are too large, or that the real one lacks, and can choose the wrong order.", "r²SCAN's large moments on Mn made several metals' volumes over 5% too large in our tests."], "structure": {"cell": {"a": 10.133, "b": 8.031, "c": 7.65}, "sites": [["Mn", "4c", 0, 0.0546, 0.25], ["Mn", "4c", 0, 0.6266, 0.25], ["Mn", "16h", 0.1421, 0.165, 0.5603], ["Fe", "8e", 0.3678, 0, 0], ["Fe", "8g", 0.1291, 0.3184, 0.25], ["Si", "8g", 0.2483, 0.0714, 0.25], ["C", "8f", 0, 0.3186, 0.0529]], "relaxed_in": "r²SCAN", "before_relaxation": {"source": "a calculated one from the Materials Project", "space_group": "Cmc2_1", "cell": {"a": 9.965, "b": 7.854, "c": 7.414}, "sites": [["Mn", "4a", 0, 0.036, 0], ["Mn", "4a", 0, 0.3532, 0.49], ["Mn", "8b", 0.1476, 0.1615, 0.3032], ["Mn", "8b", 0.1489, 0.1646, 0.6767], ["Fe", "8b", 0.1205, 0.3131, 0.9883], ["Fe", "8b", 0.1237, 0.4979, 0.2394], ["Si", "8b", 0.2472, 0.0748, 0.9897], ["C", "4a", 0, 0.3037, 0.1997], ["C", "4a", 0, 0.3084, 0.777]]}}, "values": {"formation_energy_eV_per_atom": -0.147, "energy_above_hull_meV_per_atom": 38, "cohesive_energy_eV_per_atom": 4.62, "band_gap_eV": 0.0, "states_at_fermi_level_per_eV_per_atom": 0.37, "unenhanced_sommerfeld_coefficient_mJ_per_K2_per_mol_of_atoms": 0.86, "density_g_per_cm3": 6.76, "volume_Å3_per_atom": 11.12, "magnetic_order": "antiferromagnetic", "kind_of_order_is_decided_in_this_method": true, "net_moment_μB_per_formula_unit": 0.0, "dimensions_of_bonding": 3, "is_polar": false, "nearest_neighbours_Å": {"Fe–C": 2.0, "Mn–C": 2.08, "Fe–Si": 2.32, "Mn–Fe": 2.49}, "neighbours": {"Mn1": "2 Fe at 2.49 Å, 2 Si at 2.52 Å, 2 C at 2.60 Å and 8 Mn (4 at 2.70 and 4 at 2.91 Å)", "Mn2": "2 C at 2.36 Å, 6 Fe (4 at 2.55 and 2 at 2.80 Å), 2 Si at 2.59 Å and 4 Mn at 2.64 Å [2 more C at 2.90 Å]", "Mn3": "1 C at 2.08 Å, 3 Si (1 at 2.62, 1 at 2.71 and 1 at 2.80 Å), 7 Mn at 2.64 to 2.91 Å and 4 Fe (2 at 2.68, 1 at 2.73 and 1 at 2.74 Å)", "Fe1 and Fe2": "2 C at 2.00 to 2.02 Å (97 to 98° apart), 2 Si at 2.32 to 2.38 Å, 3 Fe at 2.41 to 2.68 Å and 6 Mn at 2.49 to 2.80 Å", "Si": "4 Fe (1 at 2.32, 2 at 2.33 and 1 at 2.38 Å) and 8 Mn at 2.52 to 2.80 Å [icosahedron]", "C": "4 Fe (2 at 2.00 and 2 at 2.02 Å) and 4 Mn (2 at 2.08, 1 at 2.36 and 1 at 2.60 Å)"}, "shortest_distances_of_other_pairs_Å": {"Si–Si": 3.99}, "lowest_mixture_of_other_formulas": [{"formula": "Mn2C", "space_group": "Pnnm", "share_of_atoms": 0.405, "formation_energy_eV_per_atom": -0.077, "structure_is_by_analogy": true}, {"formula": "MnFeSi", "space_group": "Pnma", "share_of_atoms": 0.381, "formation_energy_eV_per_atom": -0.352, "structure_is_by_analogy": true}, {"formula": "Fe10Si", "space_group": "C2/m", "share_of_atoms": 0.175, "formation_energy_eV_per_atom": -0.097, "structure_is_by_analogy": true}, {"formula": "Mn4C", "space_group": "Pm-3m", "share_of_atoms": 0.04, "formation_energy_eV_per_atom": -0.076, "structure_is_from": "our own calculations"}], "energy_above_that_mixture_meV_per_atom": 38}, "notes_on_the_results": {"notes": ["DFT reaches this structure both by itself and after a learned potential has taken the relaxation's first steps. No distortion of lower symmetry was looked for, except any that an order of spins or orbitals brings, so the crystal may be unstable against one.", "The crystal's relaxation began in space group Cmc2_1 with 28 atoms in the primitive cell, and ended within 0.03 Å of the higher symmetry of space group Cmcm.", "The formation energy is relative to antiferromagnetic δ-Mn (lower in r²SCAN than its usual form), ferromagnetic bcc Fe, diamond Si and graphite.", "No other structure of this formula was found to lie lower."]}, "run_times": {"relaxation_and_ground_state": ["The learned potential PET-OMat, first guess at the structure, which DFT may not use (28 atoms): 8 s on 4 vCPUs (Intel Xeon).", "r²SCAN single point, 32 runs (spin-polarised): from 29 s to 7.3 min (both of those: 28 atoms, 144 k-points, light settings) on 4 vCPUs, summing to 72 min.", "r²SCAN single point, 22 runs (spin-polarised): from 16 s to 2.7 min (both of those: 28 atoms, 144 k-points, light settings) on 16 vCPUs, summing to 18 min.", "r²SCAN single point, 10 runs (spin-polarised): from 3 s to 5 s (both of those: 28 atoms, 144 k-points, light settings) on one H100 GPU, summing to 43 s.", "r²SCAN relaxation, 3 runs (28 atoms, spin-polarised): from 7 s (300 k-points, 3 steps) to 14 s (144 k-points, 14 steps) on one H100 GPU, summing to 30 s.", "r²SCAN relaxation (28 atoms, 60 k-points, spin-polarised, 6 steps): 2.4 min on 4 vCPUs (AMD EPYC 9R45).", "r²SCAN relaxation, 6 runs (spin-polarised): from 2.9 min (56 atoms, 72 k-points, 9 steps) to 8.9 min (28 atoms, 128 k-points, 10 steps) on 16 vCPUs, summing to 33 min.", "r²SCAN single point, 18 runs (spin-polarised, light settings): from 2.3 min (28 atoms, 144 k-points) to 9.3 min (56 atoms, 72 k-points) on 32 vCPUs, summing to 80 min.", "r²SCAN single point, 9 runs (spin-polarised, light settings): from 25 s to 4.0 min (both of those: 28 atoms, 144 k-points) on one H100 GPU, summing to 19 min.", "r²SCAN single point, 2 runs (28 atoms, 144 k-points, spin-polarised, light settings): 2.2 to 5.4 min each on 16 vCPUs (Intel Xeon).", "r²SCAN single point (28 atoms, 144 k-points, spin-polarised, light settings): 13 min on 4 vCPUs (Intel Xeon 6975P-C).", "r²SCAN single point, with its SCF unconverged, 12 runs (28 atoms, 144 k-points, spin-polarised, light settings): 8.6 min to 2.2 h each on 4 vCPUs, summing to 8.1 h.", "r²SCAN single point, with its SCF unconverged, 6 runs (spin-polarised, light settings): from 4.6 min (56 atoms, 72 k-points) to 13 min (28 atoms, 144 k-points) on 16 vCPUs, summing to 48 min.", "r²SCAN relaxation (28 atoms, 128 k-points, spin-polarised, 17 steps): 69 min on 16 vCPUs (AMD EPYC).", "r²SCAN single point with band energies (56 atoms, 150 k-points, bands at 102 k-points, spin-polarised): 9 s on one H100 GPU.", "Together these used 128 vCPU-hours and 21 min of an H100."]}}